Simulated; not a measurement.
{"formula": "CsBaPS4", "space_group": "Pnma", "property": "Seebeck coefficient against doping and temperature", "of": {"carriers": "holes"}, "method": {"name": "Boltzmann equation at a constant relaxation time, on r²SCAN's bands with spin–orbit coupling and without rVV10", "program": "The DFT code and BoltzTraP2 26.3.1", "known_error": "In our only tests with gaps over 1 eV in r²SCAN, on three oxides and TiCoSb, whose gaps reach 2.2 eV, it fell short of all 14 measured coefficients, typically by a third. Our checks add no k-points between the lines that a note describes, so a value can occasionally be off by several times what they show, above all where many bands cross near an edge, as in a supercell."}, "notes": ["Each mass is that of one parabolic band with as many holes and the same conductivity or Seebeck coefficient.", "While one sign of carrier conducts, the coefficient depends on how the relaxation time changes with energy, and not on its length. The second set of values has scattering in proportion to the density of states, which in doped crystals missed measurements by more, nearly always falling short, and sometimes had the wrong sign.", "The highest power factor is sought among the dopings of 10¹⁷ to 10²¹ per cm³ that give the coefficient the carriers' own sign, and leave the Fermi level within 0.5 eV of the gap.", "Doping only moves the Fermi level in the static crystal's bands, which is crude at 10²¹ per cm³. Phonon drag and polarons are left out, and whether the crystal can be so doped or so heated isn't calculated.", "The remaining notes are on the crystal's structure and ground state.", "The gap in r²SCAN+rVV10 is typically 20 to 30% too narrow, by our tests."], "caution": "Some of these results are doubtful; see the notes after them.", "values": {"net_doping_per_cm3": [1e+18, 1e+19, 1e+20, 1e+21], "seebeck_coefficient_microvolt_per_K": {"300 K": [622, 424, 228, 50], "600 K": [683, 485, 287, 96], "900 K": [719, 521, 322, 129]}, "seebeck_coefficient_with_scattering_by_density_of_states_microvolt_per_K": {"300 K": [595, 398, 206, 33], "600 K": [659, 461, 263, 67], "900 K": [690, 492, 294, 94]}, "seebeck_coefficient_by_axis_microvolt_per_K": {"a": {"300 K": [625, 427, 230, null], "600 K": [680, 481, 283, null], "900 K": [712, 514, 315, 119]}, "b": {"300 K": [623, 425, 229, 54], "600 K": [684, 486, 288, 95], "900 K": [717, 518, 320, 123]}, "c": {"300 K": [550, 352, 156, 40], "600 K": [693, 496, 310, 260], "900 K": [856, 658, 467, 309]}}, "conductivity_over_relaxation_time_1e18_per_ohm_m_s": {"300 K": [0.021, 0.2, 2.0, 16], "600 K": [0.018, 0.18, 1.7, 14], "900 K": [0.015, 0.15, 1.4, 12]}, "conductivity_over_relaxation_time_by_axis_1e18_per_ohm_m_s": {"a": {"300 K": [0.016, 0.16, 1.6, null], "600 K": [0.014, 0.14, 1.3, null], "900 K": [0.011, 0.11, 1.1, 8.7]}, "b": {"300 K": [0.044, 0.44, 4.3, 36], "600 K": [0.038, 0.38, 3.8, 31], "900 K": [0.032, 0.32, 3.1, 26]}, "c": {"300 K": [0.0015, 0.015, 0.12, 0.37], "600 K": [0.00088, 0.0087, 0.082, 0.69], "900 K": [0.001, 0.011, 0.11, 1.3]}}, "fermi_level_below_the_valence_band_top_eV": {"300 K": [-0.13, -0.07, 0.0, 0.12], "600 K": [-0.3, -0.18, -0.06, 0.11], "900 K": [-0.5, -0.32, -0.14, 0.08]}, "conductivity_mass_in_electron_masses": {"300 K": [1.4, 1.4, 1.4, 1.7], "600 K": [1.6, 1.6, 1.6, 2.0], "900 K": [1.9, 1.9, 2.0, 2.4]}, "seebeck_mass_in_electron_masses": {"300 K": [2.7, 2.7, 2.6, 1.7], "600 K": [2.2, 2.2, 2.1, 1.7], "900 K": [1.9, 1.9, 1.9, 1.6]}, "highest_power_factor_over_relaxation_time_1e10_W_per_m_K2_s": {"300 K": 12, "600 K": 19, "900 K": 23}, "doping_at_that_power_factor_per_cm3": {"300 K": 2e+20, "600 K": 4e+20, "900 K": 5e+20}, "seebeck_coefficient_at_that_power_factor_microvolt_per_K": {"300 K": 170, "600 K": 179, "900 K": 185}, "gap_of_these_bands_eV": 2.69}, "structure": {"cell": {"a": 11.618, "b": 6.809, "c": 10.032}, "sites": [["Cs", "4c", 0.0692, 0.25, 0.1387], ["Ba", "4c", 0.1515, 0.25, 0.5979], ["P", "4c", 0.3226, 0.25, 0.8834], ["S", "4c", 0.4104, 0.25, 0.0603], ["S", "4c", 0.4296, 0.25, 0.7212], ["S", "8d", 0.2226, 0.0041, 0.8704]], "relaxed_in": "r²SCAN+rVV10", "starting_structure": "a calculated one from the Materials Project"}, "ground_state": {"method": "r²SCAN+rVV10", "program": "dft", "energy_above_hull_meV_per_atom": 0, "magnetic_order": "none"}, "notes_on_the_results": {"notes": ["The bands have a gap of 2.69 eV, against a gap of 2.69 eV without spin–orbit coupling.", "Within 0.3 eV of their top, the valence bands have maxima at the zone-boundary point k = (0, 0, 0.5) (one valley, shared by 2 bands) and at the zone-boundary point k = (0.5, 0, 0.5) (one valley, 0.16 eV lower). Here k is in the reciprocal axes of the conventional cell. Valleys with a barrier of under 15 meV between them count as one. Where two bands cross, the interpolation can make the crossing look like a valley.", "The sums count the calculated bands' states within 1.2 eV of the band edges, with BoltzTraP2's limit on the Fermi function's argument (fd._FD_XMAX) set to 60. For the second set, our script finds the mean squared velocity at each energy in bins of 0.005 meV, on up to eight randomly shifted k-meshes.", "BoltzTraP2 interpolated the bands from 104 k-points that symmetry leaves distinct, and misses further points near the edges by about 1 meV. The crystal's lattice planes lie up to 11.6 Å apart, so each k-point near a band edge was put on a line of 12 across the zone, at right angles to those planes. As a check, the sums were repeated with lines of half as many, and with a Fourier series that is smoother from one line to the next, each time with other random shifts. That changes the given tables of Seebeck coefficients and conductivities by 5% or less, with a coefficient's size taken as at least 86 μV/K and at most 500. Any that it changes by over 5%, or doesn't give, is null, as is an axis's coefficient wherever its conductivity is. So is any mass or power factor that rests on one, or itself changes by over 10%, or whose best doping isn't settled.", "The values without an axis are for grains of all orientations side by side. It can conduct under 5% as well along c as it does at best, so the coefficient there is of little use."]}, "run_times": {"this_property": ["r²SCAN single point (28 atoms, 12 k-points): 29 s on 4 vCPUs (AMD EPYC).", "r²SCAN single point (28 atoms, 54 k-points): 14 s on 16 vCPUs (AMD EPYC).", "r²SCAN single point with band energies, 3 runs (28 atoms, 12 k-points): from 9 s (bands at 7 k-points) to 23 s (bands at 48 k-points) on 16 vCPUs (AMD EPYC), summing to 44 s.", "r²SCAN+SOC single point with band energies, 3 runs (28 atoms, 12 k-points): from 26 s (bands at 4 k-points) to 1.7 min (bands at 41 k-points) on 16 vCPUs (Intel Xeon), summing to 2.6 min.", "r²SCAN+SOC single point with band energies (28 atoms, 12 k-points, bands at 69 k-points): 3.6 min on 16 vCPUs (Intel Xeon).", "BoltzTraP2, band interpolation and Boltzmann transport, 3 runs (28 atoms, 22 bands): from 9 s to 11 s (both of those: 104 irreducible k-points) on 4 vCPUs (AMD EPYC), summing to 30 s.", "BoltzTraP2, band interpolation and search for valleys (28 atoms, 22 bands, 41 irreducible k-points): 2 s on 4 vCPUs (Intel Xeon).", "Together these used 2.0 vCPU-hours."]}}